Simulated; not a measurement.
{"fragment": "SiH3", "formula": "SiH3", "covered_by": "Si*, 18 in the cell, or 16.1 a nm²", "face": "CoSi₂(111)", "about": "Part of a network of reactions for the thermal atomic layer deposition of CoSi2 on itself. The slab was cut from the crystal at rev-vdW-DF2's lattice (a = 5.349 Å), and is 10.7 Å thick, with its lowest 50% of atoms held and Si outermost. In rev-vdW-DF2 it had the lowest surface energy of 18 endings of 9 low-index faces that aren't polar, each in its smallest cell, at chemical potentials midway between those of the film's equilibria with its two neighbouring solids. In rev-vdW-DF2's tests of this slab with Cl, CO and an adatom, a finer k-mesh than the energies' moved an energy of adsorption by up to 0.02 eV (1.6%), a wider cell (where the site was the same) by 0.01 eV (1.2%), and more held layers by 0.09 eV (7.5%), where the percentages are of those energies' mean size.", "method": "Plane-wave PAW DFT in our DFT code. rev-vdW-DF2 made the structures and vibrations, from starts that learned potentials proposed, and r²SCAN+rVV10, optB88-vdW and RPBE are single points on those structures. optB88-vdW is close kin to rev-vdW-DF2, so their agreement shows little. RPBE has no dispersion, so it binds large fragments too weakly, to the slab and to each other. A star marks what is adsorbed. Energies are electronic, with no zero-point energy unless they say so. PET-MAD ran with D3 dispersion. The slab is Co36Si72, with its lowest 54 atoms held, in a cell of 1.12 nm² by 30 Å, with a dipole correction. Its k-mesh is 2×2 shifted for structures and 3×3 shifted for energies, which are extrapolated from a Gaussian smearing of 0.2 eV. Each energy had a search for lower electronic states. rev-vdW-DF2's also tested for a magnet, and the other methods have spin only where it found one. In a bond or a structure the slab's atoms are marked (s) and the layer's (l), and z is from the slab's highest atom under the layer alone. Atoms count as bonded within 1.22 times the sum of their covalent radii plus 0.1 Å, and hollows of different stacking aren't told apart. Wavenumbers are with the slab held still, so by the reduced mass the stretch of a bond to one of its atoms is too low, by up to about half where that atom is much the lighter. The layer is held still too, so the stretch of a heavy atom's bond to one of its light atoms can be several times too low. The layer serves as the surface. Its atoms stay near their places in the lowest arrangement found in which all touch the slab, and none of the slab's moves by over about 1.8 Å. Each energy is taken against that layer alone. Whatever the equation names is added to the whole layer. Whether such a layer would form, or last at a process's temperature, isn't tested here.", "the_layer_alone_in_rev-vdW-DF2": {"copies_by_their_bonds": {"Si to 1 Si": 9, "Si to 1 Co and 3 Si": 9}, "contacts_of_bonding_length_between_copies": {"Si–Si": 27}}, "known_errors": ["Against 9 binding energies of H, O and small molecules on Ru, Rh and Ir, derived from measurements, the mean absolute error was 0.33 eV (29% of the mean size) in rev-vdW-DF2, 0.49 (43%) in r²SCAN+rVV10, 0.33 (29%) in optB88-vdW and 0.29 (25%) in RPBE. In rev-vdW-DF2, all of them were too strong. RPBE's error is mostly that of NH₃ and two alkanes, which it binds too weakly or not at all. In rev-vdW-DF2, 7 differences between them of over 0.2 eV (0.61 on average) were 25% off, and 100% had the right sign. So rev-vdW-DF2 missed our pass mark (0.2 eV and 25%, with differences under 50% off and 85% right in sign). Trends between faces are barely tested. No measured case had a halogen, a precursor or a large ligand, or was on Mo or a compound.", "That check is of clean faces. Among spectators only two values were checked, water's binding among O on Ru and CO's barrier to burning among O on Rh (with 0.44 of a layer, against the measured 0.5), and the mean absolute error was 0.18 eV (20% of the mean size) in rev-vdW-DF2, 0.33 (37%) in r²SCAN+rVV10, 0.18 (21%) in optB88-vdW and 0.27 (30%) in RPBE. These are too few for a pass.", "A lower arrangement may exist. A fragment that is no step's reactant has seldom had such a start.", "Of 161 random states and tops on covered faces, a search twice as long from another seed found one lower by over 0.1 eV for 29 (18%), by 1.12 eV at most, and only a higher one for 25. It found one for 1 of the 2 that had none.", "In 14 random cases with no spin in the narrower cells, VASP's r²SCAN+rVV10 gave the saddles' heights over their two ends within 0.008 eV of this program's on average (1.0% of their mean size), and 0.04 eV at worst."], "search": "The learned potential PET-MAD relaxed 32 starts, and then 16 changes to the lowest. Another learned potential relaxed the lowest again, with more starts. DFT relaxed 2 of the proposed structures.", "reaction": "SiH4(g) → SiH3* + 0.5 H2(g)", "its_energy_eV": {"covered": {"rev-vdW-DF2": -0.71, "r²SCAN+rVV10": -0.81, "optB88-vdW": -0.73, "RPBE": -0.35, "range": "0.46 eV, 71% of their mean size (0.10 eV without RPBE)", "signs": "agree"}, "clean": {"rev-vdW-DF2": -0.88, "r²SCAN+rVV10": -1.02, "optB88-vdW": -0.81, "RPBE": -0.46}}, "rise_from_the_clean_face_eV": {"rev-vdW-DF2": 0.17, "r²SCAN+rVV10": 0.2, "optB88-vdW": 0.08, "RPBE": 0.1, "range": "0.12 eV, 87% of their mean size (0.12 eV without RPBE)", "signs": "agree"}, "in_rev-vdW-DF2": {"bonded": "Si to 1 Si", "bonded_on_the_clean_face": "Si to 1 Co and 3 Si", "bonds_to_the_slab_Å": {"Si1–Si(l)": [2.36]}, "own_bonds_Å": {"Si1–H2": 1.49, "Si1–H3": 1.49, "Si1–H4": 1.49}, "bader_charge_e": 0.15, "bader_charges_e": {"Si1": 2.06, "H2": -0.64, "H3": -0.64, "H4": -0.64}, "work_function_eV": {"the_layer_alone": 5.13, "with_it": 4.92}, "wavenumbers_cm-1": "59 60 69 280 470 471 808 896 897 2139 2160 2161", "structure_Å": "Si1 0.00 0.00 4.92; H2 -1.21 0.74 5.39; H3 -0.04 -1.41 5.40; H4 1.24 0.67 5.40; Si(l) 0.01 0.00 2.56"}, "run_times": ["a search for a fragment's layers with the learned potential PET-MAD (134 atoms): 4,875 s on 16 vCPUs (AMD EPYC).", "anneals by molecular dynamics, and relaxations with a learned potential, and not DFT (126 atoms): 145 s on one shared H100.", "relaxations with a learned potential, and not DFT, 2 runs (126 to 130 atoms): 2 to 9 s each on one shared H100.", "rev-vdW-DF2 relaxation of a slab in our DFT code, 5 runs (126 to 130 atoms): 45 to 272 s each on 16 vCPUs (AMD EPYC, Intel Xeon).", "rev-vdW-DF2 single point on a slab in our DFT code, with a search for lower electronic states, 4 runs (126 to 130 atoms): 33 to 647 s each on 16 vCPUs (AMD EPYC).", "a search for a fragment's poses with the learned potential PET-MAD (130 atoms): 226 s on 16 vCPUs (AMD EPYC).", "r²SCAN+rVV10 single point on a slab in our DFT code, with a search for lower electronic states, 2 runs (126 to 130 atoms): 220 to 234 s each on 16 vCPUs (AMD EPYC).", "optB88-vdW single point on a slab in our DFT code, with a search for lower electronic states, 2 runs (126 to 130 atoms): 61 to 64 s each on 16 vCPUs (AMD EPYC).", "RPBE single point on a slab in our DFT code, with a search for lower electronic states, 2 runs (126 to 130 atoms): 46 to 60 s each on 16 vCPUs (AMD EPYC).", "rev-vdW-DF2 force constants of an adsorbate by finite differences in our DFT code (130 atoms): 358 s on 16 vCPUs (AMD EPYC)."]}